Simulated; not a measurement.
{"formula": "Cs2TeCl", "space_group": "Cmcm", "property": "band gap", "method": {"name": "HSE06, without phonons or spin–orbit coupling, but for the values that name the coupling", "program": "dft", "known_error": "In our tests HSE06 closed several narrow gaps, of up to 0.3 eV, and an optical one of 0.75 eV. A zero can also be false where the real crystal has a lower symmetry."}, "notes": ["The calculation keeps the crystal's symmetry, so it could miss a gap that needs orbitals or charges to order, or atoms to pair."], "caution": "The crystal's structure or ground state is in some doubt; see the notes after the results.", "structure": {"cell": {"a": 5.149, "b": 27.01, "c": 5.542}, "sites": [["Cs", "4c", 0, 0.0699, 0.25], ["Cs", "4c", 0, 0.3176, 0.25], ["Te", "4c", 0, 0.4775, 0.25], ["Cl", "4c", 0, 0.1939, 0.25]], "relaxed_in": "r²SCAN+rVV10", "starting_structure": "a calculated one from the Alexandria database"}, "values": {"band_gap_eV": 0.0, "band_gap_with_spin_orbit_eV": 0.0}, "ground_state": {"method": "r²SCAN+rVV10", "program": "dft", "energy_above_hull_meV_per_atom": 146, "band_gap_eV": 0.0, "band_gap_with_spin_orbit_eV": 0.0, "magnetic_order": "none"}, "notes_on_the_results": {"notes": ["The valence and conduction bands overlap, by at least 0.09 eV.", "When HSE06 is made self-consistent with spin–orbit coupling, any gap is still under 0.05 eV.", "The remaining notes are on the crystal's structure and ground state.", "The ground state's bands, in r²SCAN+rVV10, touch or overlap only slightly, and that functional can close a real gap."]}, "run_times": {"this_property": ["HSE06 single point with band energies (8 atoms, 60 k-points, bands at 5 k-points): 11 s on 32 vCPUs (AMD EPYC).", "HSE06+SOC single point with band energies (8 atoms, 60 k-points, bands at 2 k-points): 58 s on 32 vCPUs (AMD EPYC).", "Together these used 37 vCPU-minutes."]}}